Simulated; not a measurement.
{"formula": "Cu8Ga2Al", "space_group": "C2/m", "property": "Raman spectrum", "method": {"name": "harmonic modes at Γ, from force constants by perturbation theory in r²SCAN", "program": "The DFT code, with our own scripts for the modes and their symmetries", "known_error": "In our tests on 8 metals, half of 23 measured Raman lines were met within 2.1%, but three were 13 to 15% off."}, "notes": ["The lines' areas aren't calculated.", "The k-points can move a metal's low modes far: in our tests a denser mesh raised one by half in one metal, and made a large imaginary one real in another."], "caution": "Some of these results are doubtful; see the notes after them.", "values": {"lines_allowed_by_symmetry": 15, "strongest_line_cm-1": null, "strongest_line_percent_of_area": null, "strongest_line_efficiency_1e-9_per_cm_per_sr": null, "total_efficiency_1e-9_per_cm_per_sr": null, "lines": [{"frequency_cm-1": 100, "symmetry": "Ag", "kinetic_energy_and_motion": "Cu 71%, Ga 29%"}, {"frequency_cm-1": 140, "symmetry": "Ag", "kinetic_energy_and_motion": "Cu 70%, Ga 30%"}, {"frequency_cm-1": 154, "symmetry": "Ag", "kinetic_energy_and_motion": "Cu 71%, Ga 29%"}, {"frequency_cm-1": 158, "symmetry": "Ag", "kinetic_energy_and_motion": "Cu 93%"}, {"frequency_cm-1": 177, "symmetry": "Ag", "kinetic_energy_and_motion": "Cu 75%, Ga 25%"}, {"frequency_cm-1": 187, "symmetry": "Ag", "kinetic_energy_and_motion": "Cu 90%"}, {"frequency_cm-1": 202, "symmetry": "Ag", "kinetic_energy_and_motion": "Cu 97%"}, {"frequency_cm-1": 217, "symmetry": "Ag", "kinetic_energy_and_motion": "Cu 57%, Ga 43%"}, {"frequency_cm-1": 223, "symmetry": "Ag", "kinetic_energy_and_motion": "Cu 75%, Ga 25%"}], "other_lines_cm-1": [120, 131, 140, 146, 182, 220], "optical_modes_by_where_symmetry_allows_them": {"Raman": "10Ag + 5Bg", "infrared": "5Au + 10Bu"}}, "structure": {"cell": {"a": 13.155, "b": 3.671, "c": 5.804, "beta": 106.41}, "sites": [["Cu", "4i", 0.0902, 0, 0.4535], ["Cu", "4i", 0.1794, 0, 0.9147], ["Cu", "4i", 0.3623, 0, 0.8123], ["Cu", "4i", 0.4566, 0, 0.2718], ["Ga", "4i", 0.2784, 0, 0.3505], ["Al", "2a", 0, 0, 0]], "relaxed_in": "r²SCAN", "starting_structure": "a calculated one from the Alexandria database"}, "ground_state": {"method": "r²SCAN", "program": "dft", "energy_above_hull_meV_per_atom": 22, "magnetic_order": "none"}, "notes_on_the_results": {"notes": ["Of the 15 lines, 9 are described in full.", "In r²SCAN the crystal has no gap, so any laser would be in resonance.", "A separate calculation of its harmonic spectrum, by frozen waves, found no imaginary mode at its own wavevectors."]}, "run_times": {"this_property": ["r²SCAN DFPT Γ-point phonons with their ground state (11 atoms, 768 k-points): 1.7 h on 16 vCPUs (AMD EPYC)."]}}